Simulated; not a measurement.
{"formula": "Ba3Ag2As4", "space_group": "C2/m", "property": "plasma frequency and Fermi velocity", "method": {"name": "r²SCAN+rVV10", "program": "The DFT code and BoltzTraP2 26.3.1", "known_error": "In our tests on 28 metals, its plasma frequencies missed the measured ones by 13% in the median and were mostly too high, most of all in the magnets Fe and FeSn, at 1.7 and 2.6 times the measured."}, "notes": ["BoltzTraP2 interpolated the bands from 15594 irreducible k-points. The sums over the Fermi surface are at 300 K, without spin–orbit coupling. The plasma frequency is Drude's, unscreened. All electrons are taken to have one mean free path λ, which isn't calculated. Correlations that make electrons heavier are left out."], "caution": "Some of these results are doubtful; see the notes after them.", "structure": {"cell": {"a": 12.205, "b": 4.538, "c": 9.281, "beta": 102.54}, "sites": [["Ba", "2a", 0, 0, 0], ["Ba", "4i", 0.357, 0, 0.3414], ["Ag", "4i", 0.3663, 0, 0.7265], ["As", "4i", 0.0805, 0, 0.3684], ["As", "4i", 0.2852, 0, 0.963]], "relaxed_in": "r²SCAN+rVV10", "starting_structure": "a calculated one from the Alexandria database"}, "values": {"plasma_frequency_eV": 1.38, "rms_fermi_velocity_1e5_m_per_s": 4.58, "resistivity_times_mean_free_path_1e-16_ohm_m2": 138, "lowest_plasma_frequency_eV": 0.46, "highest_plasma_frequency_eV": 2.09, "resistivity_times_mean_free_path_along_best_axis_1e-16_ohm_m2": 71.0, "resistivity_times_mean_free_path_along_worst_axis_1e-16_ohm_m2": 719}, "ground_state": {"method": "r²SCAN+rVV10", "program": "dft", "energy_above_hull_meV_per_atom": 51, "magnetic_order": "none"}, "notes_on_the_results": {"notes": ["The plasma frequency is 2.09 eV along b, 1.07 at 8° from [10−1] and 0.46 at 8° from [101], with a root mean square of 1.38. On their own k-mesh, these sums have 0.097 states per eV and atom at the Fermi level.", "The resistivity times λ is 71.0 × 10⁻¹⁶ Ω m² along b, 160 at 6° from [10−1] and 719 at 10° from [101], with a harmonic mean of 138.", "In this method it has few carriers, whose number rests on a slight overlap of the bands, so these figures are only rough."]}, "run_times": {"this_property": ["r²SCAN+rVV10 single point with band energies, 21 runs (9 atoms, 200 k-points): from 14 s (bands at 86 k-points) to 52 s (bands at 1,768 k-points) on 16 vCPUs (AMD EPYC), summing to 12 min.", "BoltzTraP2, band interpolation and Boltzmann transport, 4 runs (9 atoms): from 2 s (3 bands, 86 irreducible k-points) to 12 s (4 bands, 1,691 irreducible k-points) on 4 vCPUs (AMD EPYC), summing to 20 s.", "BoltzTraP2, band interpolation and Boltzmann transport, 2 runs (9 atoms): 79 s (3 bands, 5,305 irreducible k-points) and 14 min (4 bands, 15,594 irreducible k-points) on 32 vCPUs.", "Together these used 12 vCPU-hours."]}}